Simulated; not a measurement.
{"formula": "Ba2LaSbO6", "space_group": "R-3", "property": "phonon spectrum", "method": {"name": "harmonic phonons by finite displacements in r²SCAN", "program": "The DFT code for the forces and phonopy 4.13 for the interpolation, with our own scripts for the force constants and sums", "known_error": "In our tests of r²SCAN on insulators without moments, the highest optical frequency at Γ, without any longitudinal shift, was typically 1.3% from the measured one (91 crystals) and the entropy at 298 K 1.2% (62), with nine in ten within about 6 and 4%, but one soft polar mode was 30% too low."}, "notes": ["The force constants are from frozen waves at 4 distinct wavevectors, on a superlattice that is at least 12 Å across.", "The LO–TO splitting is from Born charges and ε∞ found by perturbation theory with r²SCAN.", "The sums over the modes are given whether or not the crystal survives to each temperature, and leave out anharmonicity and thermal expansion.", "An instability between the calculated wavevectors could be missed, as could a weak one to a uniform strain.", "The Debye temperature is that of a Debye spectrum with the same mean frequency, and can lie far from the usual one, which rests on the sound waves.", "Wavevectors q are in the reciprocal axes of the conventional cell.", "The values leave out spin–orbit coupling.", "The remaining notes are on the crystal's structure and ground state.", "The gap in r²SCAN is typically 20 to 30% too narrow, by our tests."], "caution": "Some of these results are doubtful; see the notes after them.", "values": {"has_imaginary_modes": false, "highest_frequency_cm-1": 721, "optical_frequencies_at_gamma_cm-1": [35, 35, 87, 90, 108, 108, 111, 111, 159, 174, 182, 182, 222, 222, 266, 317, 326, 326, 352, 366, 366, 527, 527, 571, 578, 578, 721], "frequencies_at_zone_boundary_cm-1": {"q = (1/2, 0, 1/2)": [51, 67, 71, 74, 78, 89, 91, 116, 125, 144, 152, 168, 174, 181, 184, 217, 255, 276, 325, 334, 337, 352, 400, 421, 505, 511, 583, 586, 700, 710], "q = (0, 1/2, 1)": [57, 62, 69, 75, 81, 92, 102, 106, 125, 126, 157, 169, 178, 186, 189, 239, 248, 269, 326, 340, 341, 350, 403, 425, 529, 570, 571, 576, 667, 706], "q = (0, 0, 3/2)": [70, 70, 73, 85, 87, 87, 117, 117, 142, 142, 150, 171, 171, 176, 182, 252, 252, 261, 336, 336, 350, 350, 384, 403, 510, 510, 586, 586, 697, 710]}, "dispersion_cm-1": {"(ζ, 0, 0)": {"ζ = 0": [0, 0, 0, 35, 35, 87, 90, 108, 108, 111, 128, 159, 174, 181, 219, 222, 239, 266, 317, 326, 352, 366, 366, 417, 527, 527, 571, 578, 681, 721], "ζ = 3/4*": [62, 65, 75, 78, 86, 91, 107, 112, 123, 141, 148, 164, 173, 182, 190, 235, 256, 268, 323, 332, 347, 355, 396, 410, 510, 534, 568, 591, 691, 709], "ζ = 3/2": [57, 62, 69, 75, 81, 92, 102, 106, 125, 126, 157, 169, 178, 186, 189, 239, 248, 269, 326, 340, 341, 350, 403, 425, 529, 570, 571, 576, 667, 706]}, "(ζ, ζ, 0)": {"ζ = 0": [0, 0, 0, 35, 35, 87, 90, 108, 108, 111, 128, 159, 174, 181, 219, 222, 239, 266, 317, 326, 352, 366, 366, 417, 527, 527, 571, 578, 681, 721], "ζ = 1/3*": [57, 65, 71, 73, 76, 93, 110, 118, 124, 136, 156, 162, 171, 179, 190, 237, 250, 275, 329, 333, 337, 351, 412, 414, 512, 549, 570, 582, 695, 699], "ζ = 1/2": [57, 62, 69, 75, 81, 92, 102, 106, 125, 126, 157, 169, 178, 186, 189, 239, 248, 269, 326, 340, 341, 350, 403, 425, 529, 570, 571, 576, 667, 706]}, "(0, 0, ζ)": {"ζ = 0": [0, 0, 0, 35, 35, 87, 108, 108, 111, 111, 120, 159, 181, 181, 222, 222, 226, 270, 326, 326, 352, 366, 366, 397, 527, 527, 578, 578, 676, 721], "ζ = 3/4*": [48, 48, 75, 78, 78, 86, 107, 107, 117, 123, 123, 163, 179, 179, 213, 238, 238, 265, 327, 327, 362, 362, 368, 401, 517, 517, 583, 583, 684, 718], "ζ = 3/2": [70, 70, 73, 85, 87, 87, 117, 117, 142, 142, 150, 171, 171, 176, 182, 252, 252, 261, 336, 336, 350, 350, 384, 403, 510, 510, 586, 586, 697, 710]}}, "density_of_states": {"bin_width_cm-1": 40, "percent_of_modes": [1, 14, 14, 9, 12, 4, 7, 0, 12, 2, 5, 0, 3, 4, 7, 0, 0, 6, 0]}, "mean_frequency_cm-1": 276, "mean_frequency_by_element_cm-1": {"Ba": 91, "La": 154, "Sb": 243, "O": 364}, "debye_temperature_of_the_mean_frequency_K": 530, "widest_gap_cm-1": 80, "branch_groups": [{"branches": 18, "range_cm-1": [0, 277], "kinetic_energy_percent": {"O": 41, "Ba": 33, "La": 16}}, {"branches": 6, "range_cm-1": [317, 425], "kinetic_energy_percent": {"O": 81, "Sb": 17}}, {"branches": 4, "range_cm-1": [505, 591], "kinetic_energy_percent": {"O": 97}}, {"branches": 2, "range_cm-1": [667, 721], "kinetic_energy_percent": {"O": 97}}], "zero_point_energy_meV_per_atom": 51.4, "vibrational_free_energy_meV_per_atom": {"50 K": 51, "100 K": 48, "200 K": 33, "298 K": 9, "600 K": -102, "1000 K": -307}, "vibrational_entropy_J_per_K_mol_atoms": {"50 K": 3.1, "100 K": 9.0, "200 K": 19.2, "298 K": 27.0, "600 K": 42.7, "1000 K": 55.0}, "isochoric_heat_capacity_J_per_K_mol_atoms": {"50 K": 5.8, "100 K": 11.5, "200 K": 17.8, "298 K": 20.8, "600 K": 23.7, "1000 K": 24.5}, "isochoric_specific_heat_at_298_K_J_per_g_K": 0.329, "mean_on_site_force_constant_N_per_m": {"Ba": 83, "La": 234, "Sb": 562, "O": 159}, "rms_displacement_along_one_axis_at_298_K_Å": null, "rms_displacement_along_one_axis_at_0_K_Å": null, "rms_displacement_by_axis_at_298_K_Å": null}, "structure": {"cell": {"a": 6.14, "c": 14.852}, "sites": [["Ba", "6c", 0, 0, 0.2517], ["La", "3a", 0, 0, 0], ["Sb", "3b", 0, 0, 0.5], ["O", "18f", 0.031, 0.4669, 0.2441]], "relaxed_in": "r²SCAN", "starting_structure": "a calculated one from the Materials Project"}, "ground_state": {"method": "r²SCAN", "program": "dft", "energy_above_hull_meV_per_atom": 0, "magnetic_order": "none"}, "notes_on_the_results": {"notes": ["No mode is imaginary at the wavevectors that were calculated. Between them the interpolation dips to 4i cm⁻¹ in a few modes, which is probably its own error.", "The optical frequencies at Γ are without the shift of the longitudinal modes, which takes none above the highest.", "The zone's boundary is listed only where a wave doubles the cell. The softest mode there has 61% of its kinetic energy on Ba, 21% on O and 18% on La, and moves the atoms mostly perpendicular to c. O moves furthest.", "The displacements are unsettled and may be far off, and the sums at 50 to 200 K are less sure than the rest, since they rest on the longest waves, which the interpolation makes too soft.", "The dispersion's lines are in the reciprocal axes of the conventional cell, and run from Γ up to the wave that doubles the primitive cell. A point with * is interpolated, which is least sure for the lowest branches, and can make a real mode imaginary. At ζ = 0 the longitudinal modes have their shift for that direction. Here the interpolation may well make the lowest modes too soft."]}, "run_times": {"this_property": ["r²SCAN single point, 51 runs: from 9 s (10 atoms, 4×4×4 k-mesh) to 32 s (20 atoms, 32 k-points) on 4 vCPUs (AMD EPYC), summing to 20 min.", "r²SCAN DFPT permittivity and Born charges with their ground state (10 atoms, 4×4×4 k-mesh, further k-points of its own for the field's response): 11 s on 16 vCPUs (AMD EPYC).", "phonopy, phonon spectrum and thermal properties from given force constants (10 atoms): 3 s on 4 vCPUs (AMD EPYC).", "phonopy, phonon density of states from given force constants (10 atoms): 2 s on 4 vCPUs (AMD EPYC).", "phonopy, phonon dispersion from given force constants (10 atoms): 1 s on 4 vCPUs (AMD EPYC).", "Together these used 83 vCPU-minutes."]}}